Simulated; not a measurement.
{"formula": "Ba0.5Sr1.5In2O5", "space_group": "Ima2", "property": "random alloy", "of": {"alloy": "(Ba1-xSrx)2In2O5", "x": 0.75}, "method": {"name": "r²SCAN on a special quasirandom cell of 126 atoms, at 0 K and without the entropy of mixing; the gap is HSE06's without spin–orbit coupling, self-consistent on one k-point, plus what a dense mesh adds in the end members, and with degenerate band edges averaged", "program": "The DFT code, and icet 4.0 for the arrangement", "known_error": "In our tests on 31 oxides and halides of Zn, Cd, Ga, In, Ge, Sn or Sb, HSE06's gap was nearly always narrower than the measured one, by 0.55 eV on average; in 15 alloys, mostly of tetrahedral semiconductors, its bowing was 0.2 eV off on average."}, "notes": ["In our tests two codes' mixing energies differed by up to 1.3 meV per atom, which here would be 0.03 eV in the interaction parameter.", "The distances are means over each shared site's 7 nearest atoms.", "The formation energy is relative to bcc Ba, fcc Sr (ferromagnetic in r²SCAN, unlike the real metal; the moments lower that metal by about 8 meV per Sr atom), tetragonal In and O₂ molecules.", "Coordinates of k are in the reciprocal axes of the conventional cell."], "caution": "Some of these results are doubtful; see the notes after them.", "values": {"band_gap_eV": 2.29, "band_gap_with_spin_orbit_eV": 2.29, "gap_type": null, "valence_top_at": "zone-boundary point k = (1, 0, 0)", "conduction_bottom_at": "Γ", "least_direct_gap_eV": 2.29, "bowing_at_this_x_eV": -0.1, "end_members_gaps_in_this_structure_eV": {"Ba2In2O5": 2.19, "Sr2In2O5": 2.3}, "mixing_energy_meV_per_atom": 3.0, "interaction_parameter_eV_per_shared_site": 0.073, "formation_energy_eV_per_atom": -2.345, "density_g_per_cm3": 5.89, "volume_Å3_per_atom": 15.96, "volume_above_vegards_law_percent": 0.1, "mean_nearest_neighbour_distances_Å": {"Ba–O": 2.77, "Sr–O": 2.65}}, "structure": {"cell": {"a": 16.089, "b": 6.084, "c": 5.872}, "sites": [[{"Ba": 0.25, "Sr": 0.75}, "8c", 0.1074, 0.023, 0], ["In", "4a", 0, 0, 0.489], ["In", "4b", 0.25, 0.5637, 0.0279], ["O", "4b", 0.25, 0.6214, 0.3817], ["O", "8c", 0.0135, 0.7447, 0.2427], ["O", "8c", 0.1381, 0.0714, 0.4525]], "relaxed_in": "r²SCAN", "starting_structure": "one between the relaxed Ba2In2O5 and Sr2In2O5, both begun in the structure of Ba2In2O5, which is a calculated one from the Materials Project"}, "ground_state": {"method": "r²SCAN", "program": "dft", "energy_above_hull_meV_per_atom": 41}, "notes_on_the_results": {"notes": ["The direct and indirect gaps are too close to tell which is the smaller.", "Among measured and predicted phases the hull is of SrIn2O4 (Pnma), Ba2SrIn2O6 (I4/mmm) and SrO (Fm-3m), and lies 38 meV per atom below the end members in this structure, from which the mixing energy is taken.", "The structure is the supercell's average, in Ba2In2O5's symmetry, and the atoms lie up to 0.20 Å from its sites. A learned potential took the relaxation's first steps, and DFT finished it."]}, "run_times": {"this_property": ["r²SCAN single point, 2 runs (18 atoms): 19 s (144 k-points) and 25 s (32 k-points, spin-polarised) on 4 vCPUs.", "r²SCAN relaxation (18 atoms, 32 k-points, 5 steps): 19 s on 4 vCPUs (AMD EPYC 9R45).", "r²SCAN single point with band energies, 2 runs (18 atoms, 32 k-points): 21 s (bands at 60 k-points) and 24 s (bands at 8 k-points) on 4 vCPUs.", "The learned potential PET-MAD, first guess at the structure, which DFT may not use (18 atoms): 13 s on 4 vCPUs (Intel Xeon).", "r²SCAN single point, 5 runs (18 atoms): from 14 s to 35 s (both of those: 32 k-points, spin-polarised) on 4 vCPUs, summing to 2.1 min.", "r²SCAN relaxation, 2 runs (18 atoms, 5 steps): 19 s (24 k-points) and 21 s (32 k-points) on 4 vCPUs (AMD EPYC).", "r²SCAN relaxation (126 atoms, 2×2×2 k-mesh, 4 steps): 84 s on 16 vCPUs (AMD EPYC).", "r²SCAN single point with band energies, 2 runs: 14 s (18 atoms, 32 k-points, bands at 60 k-points) and 30 s (126 atoms, 1 k-point, bands at 2 k-points) on 16 vCPUs (AMD EPYC).", "r²SCAN single point with band energies, 3 runs (18 atoms): from 10 s (7 k-points, bands at 2 k-points) to 13 s (32 k-points, bands at 8 k-points) on 4 vCPUs (AMD EPYC), summing to 33 s.", "The learned potential PET-MAD, relaxations of the shaken end members, with the choice of their supercell (126 atoms): 49 s on 4 vCPUs (Intel Xeon).", "HSE06 single point with band energies, 4 runs (18 atoms, bands at 2 k-points): from 16 s (7 k-points) to 44 s (64 k-points) on 16 vCPUs (AMD EPYC), summing to 1.9 min.", "icet and the learned potential PET-MAD, search for a special quasirandom structure, and its relaxation to start DFT from (126 atoms): 47 s on 4 vCPUs (Intel Xeon).", "r²SCAN+SOC single point with band energies, 2 runs (18 atoms, 7 k-points, bands at 2 k-points): 28 to 33 s each on 4 vCPUs (AMD EPYC).", "HSE06 single point with unfolded bands (126 atoms, 1 k-point, bands at 2 k-points): 19 min on 32 vCPUs (AMD EPYC).", "Together these used 12 vCPU-hours.", "Its runs, timed or not, include those on its pure end members."]}}